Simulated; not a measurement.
{"formula": "Ba3Ce2ZrAs6", "space_group": "C2/m", "property": "electric field gradients and quadrupole couplings", "method": {"name": "r²SCAN+rVV10", "program": "dft", "known_error": "In our tests on 74 crystals, 83 quadrupole couplings of various elements lay typically 10% from the measured ones, and within 25% four times in five, though small ones can be far off."}, "notes": ["The gradients are for atoms at rest. Vzz is the tensor's principal value of largest size. A coupling is the size of eQVzz/h, for the isotope's tabulated quadrupole moment Q (Stone, IAEA, INDC(NDS)-0833, 2021). A site's number counts its element's sites in the structure's order.", "Spin–orbit coupling is left out, which can move the gradients at and beside Ce. In our tests it moved some heavy elements' by next to nothing, and Bi's in Bi₂Se₃ by over half.", "The remaining notes are on the crystal's structure and ground state.", "r²SCAN leaves the 4f electron of trivalent Ce at the Fermi level, which can make an insulator a metal. A partly filled 4f shell has several states in r²SCAN, and a calculation can end in one that is up to 0.1 eV per atom above the lowest."], "caution": "The crystal's structure or ground state is in some doubt; see the notes after the results.", "values": {"sites": {"Ba1": {"Vzz_1e21_V_per_m2": -7.09, "asymmetry": 0.53, "isotope": "137Ba", "quadrupole_coupling_size_MHz": 40.5, "highest_NQR_line_MHz": 21.2}, "Ba2": {"Vzz_1e21_V_per_m2": -6.89, "asymmetry": 0.23, "isotope": "137Ba", "quadrupole_coupling_size_MHz": 39.3, "highest_NQR_line_MHz": 19.8}, "Ce": {"Vzz_1e21_V_per_m2": null}, "Zr": {"Vzz_1e21_V_per_m2": 0.47, "asymmetry": 0.19, "isotope": "91Zr", "quadrupole_coupling_size_MHz": 1.99, "highest_NQR_line_MHz": 0.594}, "As1": {"Vzz_1e21_V_per_m2": 2.38, "asymmetry": 0.53, "Vzz_axis": "towards a neighbouring Zr", "isotope": "75As", "quadrupole_coupling_size_MHz": 17.9, "highest_NQR_line_MHz": 9.35}, "As2": {"Vzz_1e21_V_per_m2": 2.3, "asymmetry": 0.6, "Vzz_axis": "at 13° to its shortest bond (to Zr)", "isotope": "75As", "quadrupole_coupling_size_MHz": 17.3, "highest_NQR_line_MHz": 9.16}}}, "structure": {"cell": {"a": 7.414, "b": 12.838, "c": 7.799, "beta": 108.48}, "sites": [["Ba", "2a", 0, 0, 0], ["Ba", "4g", 0, 0.3321, 0], ["Ce", "4h", 0, 0.1664, 0.5], ["Zr", "2d", 0, 0.5, 0.5], ["As", "4i", 0.2472, 0, 0.7047], ["As", "8j", 0.2284, 0.3394, 0.7036]], "relaxed_in": "r²SCAN+rVV10", "starting_structure": "a calculated one from the Alexandria database"}, "ground_state": {"method": "r²SCAN+rVV10", "program": "dft", "energy_above_hull_meV_per_atom": 22, "magnetic_order": "none"}, "notes_on_the_results": {"notes": ["In 10²¹ V/m², Vzz comes out as +4.42 (asymmetry 0.01) at Ce. That isn't given as a value, since the f shell may be partly filled, and this calculation can't be relied on for which of its orbitals are filled.", "By Löwdin's projections, As1's p orbital along the axis of Vzz holds 1.30 electrons, and the two across it 1.29 each on average; As2's p orbital along the axis of Vzz holds 1.30 electrons, and the two across it 1.29 each on average. These counts move charge from anions to cations, so they compare only between sites with like neighbours, and to about 0.03 electron. In our tests an imbalance of under 0.2 electron followed the gradient poorly.", "The remaining notes are on the crystal's structure and ground state.", "In r²SCAN+rVV10, a gap as narrow as this crystal's is often half the real one, or less.", "Its Ce comes out tetravalent, with no moment, which is doubtful in a compound without N, O, F or Cl: in our tests Ce was trivalent in all 30 such compounds that had a gap and a measured structure, though most of their formulas ask for that. So the real crystal, if it exists, may have moments on Ce, and then a narrower gap or none, whatever the method's usual error."]}, "run_times": {"this_property": ["r²SCAN+rVV10 single point with electric field gradients (12 atoms, 5×5×5 k-mesh): 43 s on 16 vCPUs (Intel Xeon).", "r²SCAN+rVV10 single point (12 atoms, 5×5×5 k-mesh): 52 s on 16 vCPUs (Intel Xeon).", "Together these used 25 vCPU-minutes."]}}